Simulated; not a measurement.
{"material": "Ti₃Ga on O-terminated diamond(111)", "family": "contacts to diamond", "design": {"semiconductor": "diamond", "face": "(111)", "contact": "Ti3Ga", "termination": "O"}, "name": "Ti₃Ga on O-terminated diamond(111)", "semiconductor": "diamond", "semiconductor_face": "(111)", "contact": "Ti3Ga", "contact_structure": "relaxed from COD 1523233", "contact_space_group": "P6_3/mmc", "spin": "none, so any magnetic order is left out", "terminating_element": "O", "segregated_element": null, "method": "Periodic cells of alternating semiconductor and contact, each with two interfaces and its own orientation of the contact, which takes the strain. The learned potential PET-MAD chose each cell's endings and arrangement. Our DFT code then relaxed all but the semiconductor's middle in r²SCAN (PAW, 480 eV). A barrier joins r²SCAN's Fermi level to the bulk's HSE06 band edges through the electrostatic potential in that middle, with spin–orbit coupling in the valence edge. It and the interface energy are means of the cell's two interfaces. The interface energy is against the bulk semiconductor and the strained contact, whose strain energy is the learned potential's, at the chemical potentials given, which are in the middle of any range that is left free, and against the pure element for any added atoms. That with no reservoir has each cell at the potentials that favour it least, of those that the two crystals allow. A relaxation has settled once its forces are under 0.12 eV/Å and the next step promises under 0.03 eV, or once they are under 0.35 eV/Å and two steps have gained under 0.03 eV.", "check_against_measurements": {"summary": "This method failed its comparison with measurements on such contacts. Against published hole barriers of 38 contacts on bare or terminated diamond, it was 0.62 eV off (root mean square), and 0.31 eV too high on average. The difference between two contacts or terminations was 0.66 eV off, which ties with the 0.67 eV of predicting none. Compounds and interface energies are unchecked. That comparison came before terminated faces were made to keep their order, and a rerun of most of those cases was no better. The calculated gap is 5.30 eV, against a measured 5.47 (as quoted by Baumann and Nemanich, Journal of Applied Physics 83, 2072, 1998). So these values are this method's, and aren't known to be a real contact's.", "properties": {}}, "notes": ["with one cell, the barrier is that of the arrangement found, and another search could give a different one", "the interface energy includes the added atoms' binding, against their own gas or crystal, so it can be negative", "every interface is clean and at 0 K; the search lets the outer 3 to 4 Å of each crystal mix, which for a reactive metal can take up most or all of the contact, as that may be only 11 Å thick", "the search is short and can miss the lowest arrangement, and the barriers have no image lowering or band bending", "the k-mesh is shifted to leave out the zone's centre, so states at a band's very edge aren't sampled; a negative barrier means that the Fermi level lies in the band, and its size is rough", "VASP supplied the band edges' small steps from the k-mesh to the true extrema, and the spin–orbit shift", "each face has one terminating atom for each of its outer atoms, and the search favoured arrangements that keep that layer on it under the contact"], "electron_barrier_eV": 3.07, "hole_barrier_eV": 2.22, "hse06_band_gap_eV": 5.3, "interface_energy_J_per_m2": -6.54, "interface_energy_with_no_reservoir_J_per_m2": -6.37, "values_are": "means over the cells", "cells_without_a_result": 0, "barrier_standard_error_eV": 0.52, "barrier_standard_error_is": "from the 0.52 eV by which such a contact's cells usually scatter", "chemical_potentials_against_the_elements_eV": {"C": 0.0, "Ti": -0.24, "Ga": -0.72}, "cells": [{"contact_face": "(11-20)", "contact_strains_percent": [2.3, -5.6], "area_angstrom2": 43.9, "formula": "C144Ga8O16Ti28", "electron_barrier_eV": 3.07, "hole_barrier_eV": 2.22, "interface_energy_J_per_m2": -6.54, "k_mesh": [6, 4, 1], "largest_force_eV_per_angstrom": 0.337, "relaxation_settled": true, "thickest_mixed_layer_angstrom": 0.0, "contact_atoms": 36, "contact_atoms_over_3.6_angstrom_from_the_semiconductors": 28, "structure_from_the_learned_potential": {"lattice_angstrom": [[0.0, 4.361, 0.0], [-10.071, 0.0, 0.0], [5.033, 2.163, 34.612]], "species": ["Ti", "Ti", "Ti", "Ti", "Ti", "Ti", "Ga", "Ga", "Ti", "Ti", "Ti", "Ti", "O", "O", "O", "O", "O", "O", "O", "O", "C", "C", "C", "C", "C", "C", "C", "C", "C", "C", "C", "C", "C", "C", "C", "C", "C", "C", "C", "C", "C", "C", "C", "C", "C", "C", "C", "C", "C", "C", "C", "C", "C", "C", "C", "C", "C", "C", "C", "C", "C", "C", "C", "C", "C", "C", "C", "C", "C", "C", "C", "C", "C", "C", "C", "C", "C", "C", "C", "C", "C", "C", "C", "C", "C", "C", "C", "C", "C", "C", "C", "C", "C", "C", "C", "C", "C", "C", "C", "C", "C", "C", "C", "C", "C", "C", "C", "C", "C", "C", "C", "C", "C", "C", "C", "C", "C", "C", "C", "C", "C", "C", "C", "C", "C", "C", "C", "C", "C", "C", "C", "C", "C", "C", "C", "C", "C", "C", "C", "C", "C", "C", "C", "C", "C", "C", "C", "C", "C", "C", "C", "C", "C", "C", "C", "C", "C", "C", "C", "C", "C", "C", "C", "C", "O", "O", "O", "O", "O", "O", "O", "O", "Ti", "Ti", "Ti", "Ti", "Ga", "Ga", "Ti", "Ti", "Ti", "Ti", "Ti", "Ti", "Ti", "Ga", "Ga", "Ti", "Ti", "Ti", "Ti", "Ti", "Ti", "Ga", "Ga", "Ti"], "cartesian_positions_angstrom": [[-6.703, 4.023, -14.531], [-8.399, 1.818, -14.529], [-3.402, 1.859, -14.206], [-1.629, 3.974, -14.203], [-6.045, 1.852, -13.093], [-9.054, 3.98, -13.083], [-4.297, 4.069, -12.952], [-0.733, 1.765, -12.955], [-6.366, 3.837, -11.117], [-8.746, 1.983, -11.111], [-1.184, 3.824, -11.092], [-3.839, 2.011, -11.082], [-2.517, 2.913, -9.943], [-5.048, 2.928, -9.904], [-10.062, 2.889, -9.903], [-7.556, 2.908, -9.89], [-3.775, 0.72, -9.857], [-1.264, 0.745, -9.86], [-6.3, 0.741, -9.847], [-8.805, 0.717, -9.843], [-2.512, 2.908, -8.501], [-5.036, 2.903, -8.484], [-10.063, 2.901, -8.483], [-3.77, 0.723, -8.468], [-7.547, 2.906, -8.475], [-6.295, 0.729, -8.461], [-1.254, 0.731, -8.471], [-8.808, 0.726, -8.459], [-1.252, 3.631, -7.976], [-3.775, 3.63, -7.978], [-2.51, 1.456, -7.967], [-6.289, 3.63, -7.96], [-10.069, 1.452, -7.954], [-8.807, 3.634, -7.963], [-5.033, 1.448, -7.957], [-7.55, 1.456, -7.95], [-1.256, 3.629, -6.427], [-2.519, 1.458, -6.422], [-3.774, 3.629, -6.429], [-0.002, 1.453, -6.417], [-6.291, 3.628, -6.418], [-5.035, 1.459, -6.419], [-7.554, 1.455, -6.413], [-8.812, 3.63, -6.421], [-2.515, 4.359, -5.914], [-1.26, 2.18, -5.904], [-5.032, 0.001, -5.914], [-10.069, 4.359, -5.908], [-3.777, 2.18, -5.905], [-8.815, 2.18, -5.904], [-7.551, -0.003, -5.906], [-6.293, 2.178, -5.897], [-2.517, 4.361, -4.369], [-1.264, 2.176, -4.364], [-10.072, 4.354, -4.366], [-8.818, 2.179, -4.365], [-3.775, 2.184, -4.366], [-5.027, 4.359, -4.37], [-7.552, 4.361, -4.364], [-6.299, 2.186, -4.359], [-3.771, 0.73, -3.855], [-5.033, 2.906, -3.851], [-1.258, 0.723, -3.855], [-2.518, 2.91, -3.854], [-8.815, 0.724, -3.852], [-0.007, 2.902, -3.851], [-6.288, 0.726, -3.855], [-7.561, 2.908, -3.847], [-3.777, 0.727, -2.313], [-5.036, 2.907, -2.313], [-1.259, 0.727, -2.313], [-2.518, 2.907, -2.313], [-8.812, 0.727, -2.313], [0.0, 2.907, -2.313], [-6.294, 0.727, -2.313], [-7.553, 2.907, -2.313], [-2.518, 1.454, -1.799], [-3.777, 3.634, -1.799], [0.0, 1.454, -1.799], [-1.259, 3.634, -1.799], [-7.553, 1.454, -1.799], [-8.812, 3.634, -1.799], [-5.036, 1.454, -1.799], [-6.294, 3.634, -1.799], [-2.518, 1.454, -0.257], [-3.777, 3.634, -0.257], [0.0, 1.454, -0.257], [-1.259, 3.634, -0.257], [-7.553, 1.454, -0.257], [-8.812, 3.634, -0.257], [-5.036, 1.454, -0.257], [-6.294, 3.634, -0.257], [-1.259, 2.18, 0.257], [-2.518, 0.0, 0.257], [-8.812, 2.18, 0.257], [0.0, 0.0, 0.257], [-6.294, 2.18, 0.257], [-7.553, 0.0, 0.257], [-3.777, 2.18, 0.257], [-5.036, 0.0, 0.257], [-1.259, 2.18, 1.799], [-2.518, 0.0, 1.799], [-8.812, 2.18, 1.799], [0.0, 0.0, 1.799], [-6.294, 2.18, 1.799], [-7.553, 0.0, 1.799], [-3.777, 2.18, 1.799], [-5.036, 0.0, 1.799], [0.0, 2.907, 2.313], [-1.259, 0.727, 2.313], [-7.553, 2.907, 2.313], [-8.812, 0.727, 2.313], [-5.036, 2.907, 2.313], [-6.294, 0.727, 2.313], [-2.518, 2.907, 2.313], [-3.777, 0.727, 2.313], [-0.002, 2.908, 3.851], [-1.259, 0.727, 3.854], [-7.55, 2.91, 3.849], [-8.809, 0.727, 3.851], [-5.031, 2.908, 3.852], [-6.294, 0.729, 3.853], [-2.515, 2.908, 3.852], [-3.776, 0.727, 3.854], [-6.291, 3.635, 4.363], [-8.812, 3.634, 4.363], [-3.772, 3.634, 4.362], [0.002, 1.454, 4.362], [-7.553, 1.457, 4.364], [-5.034, 1.455, 4.364], [-2.518, 1.455, 4.364], [-1.259, 3.634, 4.362], [-6.288, 3.637, 5.902], [-8.81, 3.638, 5.901], [-7.554, 1.454, 5.905], [-1.259, 3.633, 5.901], [-3.773, 3.637, 5.902], [-5.03, 1.457, 5.907], [0.002, 1.456, 5.907], [-2.518, 1.457, 5.91], [-7.55, -0.003, 6.411], [-10.071, 4.359, 6.414], [-2.515, 4.357, 6.42], [-8.812, 2.188, 6.416], [-6.292, 2.183, 6.415], [-5.029, 4.361, 6.414], [-3.773, 2.188, 6.425], [-1.258, 2.184, 6.425], [-10.068, 0.002, 7.953], [-7.547, 0.005, 7.946], [-8.81, 2.183, 7.954], [-5.032, 4.356, 7.954], [-6.29, 2.179, 7.959], [-2.51, 4.361, 7.964], [-1.254, 2.187, 7.975], [-3.771, 2.18, 7.971], [-8.808, 0.734, 8.456], [-6.288, 0.722, 8.46], [-1.254, 0.727, 8.464], [-3.773, 0.729, 8.464], [-7.549, 2.91, 8.465], [0.009, 2.913, 8.481], [-5.034, 2.902, 8.482], [-2.515, 2.908, 8.499], [-8.813, 0.742, 9.84], [-6.294, 0.711, 9.844], [-3.778, 0.727, 9.851], [-1.251, 0.718, 9.852], [-7.554, 2.908, 9.882], [0.013, 2.925, 9.902], [-5.05, 2.891, 9.904], [-2.515, 2.902, 9.941], [-3.84, 3.804, 11.079], [-1.18, 1.991, 11.092], [-8.741, 3.838, 11.105], [-6.374, 1.973, 11.116], [-4.301, 1.755, 12.951], [-0.729, 4.054, 12.954], [-6.054, 3.972, 13.09], [-9.054, 1.836, 13.09], [-1.626, 1.846, 14.2], [-3.406, 3.964, 14.202], [-6.704, 1.802, 14.534], [-8.399, 4.005, 14.54], [-0.872, 4.011, 15.746], [-5.843, 3.981, 15.914], [-9.261, 1.826, 15.913], [-4.161, 1.796, 15.748], [-6.674, 1.804, 17.301], [-8.429, 4.003, 17.302], [-1.642, 1.82, 17.311], [-3.394, 3.982, 17.314], [-5.905, 3.974, 18.864], [-0.81, 4.005, 18.7], [-4.225, 1.797, 18.703], [-9.201, 1.829, 18.866]]}, "structure_relaxed_in_r2scan": {"lattice_angstrom": [[0.0, 4.361, 0.0], [-10.071, 0.0, 0.0], [5.032, 2.172, 34.665]], "species": ["Ti", "Ti", "Ti", "Ti", "Ti", "Ti", "Ga", "Ga", "Ti", "Ti", "Ti", "Ti", "O", "O", "O", "O", "O", "O", "O", "O", "C", "C", "C", "C", "C", "C", "C", "C", "C", "C", "C", "C", "C", "C", "C", "C", "C", "C", "C", "C", "C", "C", "C", "C", "C", "C", "C", "C", "C", "C", "C", "C", "C", "C", "C", "C", "C", "C", "C", "C", "C", "C", "C", "C", "C", "C", "C", "C", "C", "C", "C", "C", "C", "C", "C", "C", "C", "C", "C", "C", "C", "C", "C", "C", "C", "C", "C", "C", "C", "C", "C", "C", "C", "C", "C", "C", "C", "C", "C", "C", "C", "C", "C", "C", "C", "C", "C", "C", "C", "C", "C", "C", "C", "C", "C", "C", "C", "C", "C", "C", "C", "C", "C", "C", "C", "C", "C", "C", "C", "C", "C", "C", "C", "C", "C", "C", "C", "C", "C", "C", "C", "C", "C", "C", "C", "C", "C", "C", "C", "C", "C", "C", "C", "C", "C", "C", "C", "C", "C", "C", "C", "C", "C", "C", "O", "O", "O", "O", "O", "O", "O", "O", "Ti", "Ti", "Ti", "Ti", "Ga", "Ga", "Ti", "Ti", "Ti", "Ti", "Ti", "Ti", "Ti", "Ga", "Ga", "Ti", "Ti", "Ti", "Ti", "Ti", "Ti", "Ga", "Ga", "Ti"], "cartesian_positions_angstrom": [[-6.733, 4.009, -14.603], [-8.346, 1.813, -14.601], [-3.368, 1.853, -14.245], [-1.637, 3.969, -14.254], [-6.018, 1.834, -13.13], [-9.059, 3.984, -13.129], [-4.311, 4.052, -12.978], [-0.698, 1.769, -12.983], [-6.347, 3.813, -11.094], [-8.764, 2.01, -11.078], [-1.155, 3.781, -11.112], [-3.878, 2.045, -11.096], [-2.522, 2.915, -9.956], [-5.06, 2.922, -9.894], [-10.051, 2.897, -9.895], [-7.555, 2.909, -9.881], [-3.788, 0.707, -9.875], [-1.256, 0.752, -9.878], [-6.308, 0.759, -9.839], [-8.808, 0.699, -9.832], [-2.52, 2.906, -8.523], [-5.047, 2.908, -8.484], [-10.068, 2.902, -8.484], [-3.784, 0.727, -8.499], [-7.553, 2.902, -8.472], [-6.3, 0.728, -8.473], [-1.256, 0.723, -8.503], [-8.814, 0.727, -8.466], [-1.262, 3.63, -7.99], [-3.782, 3.631, -7.992], [-2.519, 1.452, -7.992], [-6.298, 3.634, -7.956], [-10.075, 1.453, -7.961], [-8.81, 3.629, -7.964], [-5.04, 1.452, -7.961], [-7.555, 1.453, -7.948], [-1.264, 3.633, -6.44], [-2.515, 1.459, -6.44], [-3.775, 3.632, -6.439], [-0.006, 1.454, -6.423], [-6.293, 3.624, -6.418], [-5.036, 1.457, -6.42], [-7.555, 1.457, -6.414], [-8.808, 3.632, -6.423], [-2.52, 4.362, -5.923], [-1.264, 2.183, -5.913], [-5.034, -0.003, -5.913], [-10.072, 4.357, -5.913], [-3.772, 2.181, -5.915], [-8.816, 2.179, -5.904], [-7.55, 0.001, -5.903], [-6.294, 2.177, -5.896], [-2.522, 4.362, -4.376], [-1.262, 2.178, -4.374], [-10.071, 4.355, -4.369], [-8.818, 2.179, -4.367], [-3.771, 2.185, -4.371], [-5.033, 4.356, -4.37], [-7.55, 4.361, -4.364], [-6.297, 2.186, -4.363], [-3.777, 0.73, -3.858], [-5.034, 2.904, -3.853], [-1.261, 0.725, -3.859], [-2.514, 2.91, -3.854], [-8.812, 0.724, -3.855], [-0.007, 2.903, -3.851], [-6.29, 0.73, -3.855], [-7.56, 2.907, -3.851], [-3.777, 0.727, -2.313], [-5.036, 2.907, -2.313], [-1.259, 0.727, -2.313], [-2.518, 2.907, -2.313], [-8.812, 0.727, -2.313], [0.0, 2.907, -2.313], [-6.294, 0.727, -2.313], [-7.553, 2.907, -2.313], [-2.518, 1.454, -1.799], [-3.777, 3.634, -1.799], [0.0, 1.454, -1.799], [-1.259, 3.634, -1.799], [-7.553, 1.454, -1.799], [-8.812, 3.634, -1.799], [-5.036, 1.454, -1.799], [-6.294, 3.634, -1.799], [-2.518, 1.454, -0.257], [-3.777, 3.634, -0.257], [0.0, 1.454, -0.257], [-1.259, 3.634, -0.257], [-7.553, 1.454, -0.257], [-8.812, 3.634, -0.257], [-5.036, 1.454, -0.257], [-6.294, 3.634, -0.257], [-1.259, 2.18, 0.257], [-2.518, 0.0, 0.257], [-8.812, 2.18, 0.257], [0.0, 0.0, 0.257], [-6.294, 2.18, 0.257], [-7.553, 0.0, 0.257], [-3.777, 2.18, 0.257], [-5.036, 0.0, 0.257], [-1.259, 2.18, 1.799], [-2.518, 0.0, 1.799], [-8.812, 2.18, 1.799], [0.0, 0.0, 1.799], [-6.294, 2.18, 1.799], [-7.553, 0.0, 1.799], [-3.777, 2.18, 1.799], [-5.036, 0.0, 1.799], [0.0, 2.907, 2.313], [-1.259, 0.727, 2.313], [-7.553, 2.907, 2.313], [-8.812, 0.727, 2.313], [-5.036, 2.907, 2.313], [-6.294, 0.727, 2.313], [-2.518, 2.907, 2.313], [-3.777, 0.727, 2.313], [-0.003, 2.91, 3.852], [-1.261, 0.723, 3.859], [-7.549, 2.903, 3.852], [-8.814, 0.73, 3.854], [-5.041, 2.906, 3.853], [-6.294, 0.723, 3.854], [-2.514, 2.907, 3.856], [-3.775, 0.728, 3.857], [-6.293, 3.631, 4.37], [-8.811, 3.633, 4.359], [-3.778, 3.631, 4.361], [-0.004, 1.458, 4.368], [-7.552, 1.454, 4.368], [-5.036, 1.454, 4.368], [-2.517, 1.453, 4.374], [-1.259, 3.632, 4.375], [-6.294, 3.626, 5.903], [-8.815, 3.636, 5.898], [-7.553, 1.455, 5.905], [-1.257, 3.631, 5.915], [-3.78, 3.635, 5.905], [-5.034, 1.457, 5.91], [-0.007, 1.455, 5.914], [-2.513, 1.452, 5.92], [-7.553, -0.004, 6.416], [-10.073, 4.36, 6.427], [-2.516, 4.356, 6.434], [-8.814, 2.183, 6.418], [-6.296, 2.179, 6.425], [-5.037, 4.357, 6.425], [-3.776, 2.182, 6.433], [-1.262, 2.182, 6.442], [-10.071, 0.003, 7.965], [-7.554, -0.0, 7.951], [-8.813, 2.184, 7.958], [-5.039, 4.358, 7.966], [-6.296, 2.179, 7.962], [-2.517, 4.36, 7.987], [-1.26, 2.181, 7.992], [-3.779, 2.182, 7.986], [-8.811, 0.73, 8.467], [-6.299, 0.723, 8.471], [-1.255, 0.726, 8.506], [-3.781, 0.724, 8.499], [-7.554, 2.909, 8.47], [0.004, 2.915, 8.483], [-5.044, 2.904, 8.487], [-2.518, 2.906, 8.526], [-8.809, 0.753, 9.832], [-6.3, 0.696, 9.836], [-3.787, 0.745, 9.876], [-1.255, 0.696, 9.881], [-7.553, 2.905, 9.881], [0.02, 2.916, 9.894], [-5.059, 2.891, 9.897], [-2.522, 2.898, 9.959], [-3.876, 3.769, 11.098], [-1.154, 2.031, 11.113], [-8.763, 3.803, 11.079], [-6.347, 2.001, 11.094], [-4.313, 1.762, 12.979], [-0.7, 4.045, 12.983], [-6.022, 3.98, 13.13], [-9.061, 1.83, 13.129], [-1.64, 1.845, 14.253], [-3.37, 3.962, 14.246], [-6.736, 1.804, 14.602], [-8.349, 4.001, 14.602], [-0.81, 3.996, 15.778], [-5.839, 3.984, 15.941], [-9.243, 1.822, 15.944], [-4.201, 1.81, 15.776], [-6.672, 1.804, 17.358], [-8.41, 4.003, 17.36], [-1.637, 1.821, 17.306], [-3.374, 3.983, 17.305], [-5.847, 3.989, 18.886], [-0.804, 4.002, 18.723], [-4.208, 1.803, 18.721], [-9.237, 1.816, 18.888]]}}], "notes_on_the_results": {"notes": ["the search could add or remove atoms at the chemical potentials given, as if from a reservoir, and the interface energy includes what that gained; had the two crystals been their only source, with pure elements left over, the same cells would give −6.37 J/m², or less if those elements reacted in turn"]}, "run_times": ["structure search with the learned potential PET-MAD (196 atoms): 1,505 s on 16 vCPUs (AMD EPYC).", "r²SCAN relaxation in our DFT code (196 atoms): 344 s on 16 vCPUs (AMD EPYC).", "r²SCAN single point in our DFT code (196 atoms): 776 s on 16 vCPUs (AMD EPYC)."]}